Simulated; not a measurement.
{"formula": "Hf4CoGa", "space_group": "P4/mcc", "property": "relaxed structure and formation energy", "method": {"name": "r²SCAN", "program": "dft", "known_error": "On magnetic metals in our tests, it missed measured formation enthalpies by 0.08 eV per atom and volumes by 2% on average. Its competing phases and elements may have used any of our builds. Put on one zero, their energies agreed within 0.13 meV per atom in nine of ten, but about one magnetic run in fifty ended in another state."}, "notes": ["A learned potential took the relaxation's first steps, and DFT finished it. No distortion of lower symmetry was looked for, except any that an order of spins or orbitals brings, so the crystal may be unstable against one.", "The values with spin–orbit coupling rest on a further run, with no atom moved and the spins started along c. All the others leave it out.", "The hull is built from a list of measured and predicted phases of these elements, in the same method. Most of those were relaxed by a learned potential and then loosely by DFT, which in a few left the potential's cell as it was.", "In our tests the cohesive energies of 22 transition metals missed by 0.4 eV per atom on average, and a compound carries its elements' errors in proportion.", "The states at the Fermi level are averaged over about 0.1 eV.", "The formation energy is relative to hcp Hf, ferromagnetic fcc Co (lower in r²SCAN than its usual form) and α-Ga.", "Our list of phases has no other structure of this formula, so none was compared.", "r²SCAN puts the magnetic metals Cr, Fe and Co too low in energy beside many of their compounds, so one that has been made can seem unstable, most of all where that element is among its competing phases. In our tests, the formation energies of CoSb, Co₂P, Zr₂Co, HfCo₂, FeGe, FeSi and Cr₃Si lay about 0.1 to 0.2 eV per atom above measured ones, but those of Pt's alloys with Cr or Fe (CrPt₃, FePt, FePt₃ and Fe₃Pt) lay about as far below."], "caution": "Some of these results are doubtful; see the notes after them.", "values": {"formation_energy_eV_per_atom": -0.32, "energy_above_hull_meV_per_atom": 51, "cohesive_energy_eV_per_atom": 5.82, "band_gap_eV": 0.0, "states_at_fermi_level_per_eV_per_atom": 1.17, "unenhanced_sommerfeld_coefficient_mJ_per_K2_per_mol_of_atoms": 2.76, "density_g_per_cm3": 12.4, "volume_Å3_per_atom": 18.8, "magnetic_order": "antiferromagnetic", "kind_of_order_is_decided_in_this_method": false, "net_moment_μB_per_formula_unit": 0.0, "formation_energy_with_spin_orbit_eV_per_atom": -0.327, "band_gap_with_spin_orbit_eV": 0.0, "states_at_fermi_level_with_spin_orbit_per_eV_per_atom": 1.13, "dimensions_of_bonding": 3, "is_polar": false, "nearest_neighbours_Å": {"Hf–Co": 2.67, "Ga–Ga": 2.7}, "neighbours": {"Hf": "2 Co at 2.67 Å, 2 Ga at 2.87 Å and 11 Hf at 3.01 to 3.59 Å", "Co": "8 Hf at 2.67 Å and 2 Co at 2.70 Å", "Ga": "2 Ga at 2.70 Å and 8 Hf at 2.87 Å"}, "lowest_mixture_of_other_formulas": [{"formula": "Hf2Ga", "space_group": "I4/mcm", "share_of_atoms": 0.5, "formation_energy_eV_per_atom": -0.466, "structure_is_from": "the Materials Project"}, {"formula": "HfCo", "space_group": "Pm-3m", "share_of_atoms": 0.333, "formation_energy_eV_per_atom": -0.412, "structure_is_from": "the Materials Project"}, {"formula": "Hf", "share_of_atoms": 0.167}], "energy_above_that_mixture_meV_per_atom": 51}, "structure": {"cell": {"a": 6.469, "c": 5.392}, "sites": [["Hf", "8m", 0.1504, 0.3221, 0], ["Co", "2a", 0, 0, 0.25], ["Ga", "2c", 0.5, 0.5, 0.25]], "relaxed_in": "r²SCAN", "before_relaxation": {"source": "a calculated one from the Alexandria database", "space_group": "P4/mcc", "cell": {"a": 6.504, "c": 5.389}, "sites": [["Hf", "8m", 0.1507, 0.3231, 0], ["Co", "2a", 0, 0, 0.25], ["Ga", "2c", 0.5, 0.5, 0.25]]}}, "notes_on_the_results": {"notes": ["The relaxed crystal is itself among the listed phases, one from Alexandria.", "The magnetic order is undecided, since the lowest states are too close to rank with confidence. DFT often gives a metal weak moments that the real one lacks, so this one's may not be real."]}, "run_times": {"relaxation_and_ground_state": ["The learned potential PET-OMat, first guess at the structure, which DFT may not use (12 atoms): 8 s on 4 vCPUs (AMD EPYC).", "r²SCAN single point, 8 runs (12 atoms): from 22 s (180 k-points, light settings) to 90 s (180 k-points, spin-polarised, light settings) on 4 vCPUs (Intel Xeon), summing to 6.4 min.", "r²SCAN single point, 8 runs (24 atoms, spin-polarised): from 30 s (90 k-points, light settings) to 69 s (192 k-points) on 16 vCPUs, summing to 5.9 min.", "r²SCAN relaxation, 2 runs (12 atoms, 160 k-points, spin-polarised): 38 s (6 steps) and 50 s (5 steps) on 16 vCPUs (Intel Xeon).", "r²SCAN single point with band energies (24 atoms, 192 k-points, bands at 78 k-points, spin-polarised): 95 s on 16 vCPUs (AMD EPYC).", "r²SCAN single point with density of states (24 atoms, 75 k-points, 600-point k-mesh for the density of states, spin-polarised): 2.0 min on 16 vCPUs (Intel Xeon).", "r²SCAN+SOC single point with density of states, 2 runs (24 atoms, 75 k-points, 600-point k-mesh for the density of states): 4.5 to 5.3 min each on 16 vCPUs (AMD EPYC).", "r²SCAN+SOC single point with density of states (24 atoms, 75 k-points, 600-point k-mesh for the density of states): 71 min on 32 vCPUs (Intel Xeon).", "Together these used 44 vCPU-hours."]}}